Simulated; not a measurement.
{"property": "capture of carriers at a defect's level", "host": "rutile TiO₂", "formula": "TiO2", "space_group": "P4_2/mnm", "defect": "W on a site of Ti", "symbol": "W_Ti", "level": "(+1/0)", "series": ["Capture at the levels of W_Ti in rutile TiO₂", "Capture at the (+1/0) level of W_Ti in rutile TiO₂, alone and with a neighbouring defect", "Capture at the (+1/0) level of defects on a site of Ti in rutile TiO₂", "Capture at the (+1/0) level of W on a cation's site, in several hosts"], "method": "Every value is calculated by DFT, and not measured, in our plane-wave PAW DFT code. Each is under its method's name: the screened hybrid HSE06; DD-r²SCAN, which is r²SCAN with a share of 1/ε∞ = 0.143 of unscreened exact exchange; the middle-range hybrid HISS; or plain r²SCAN, whose gap is too narrow. The cell has 144 sites, on r²SCAN's lattice, with one mean-value k-point and smooth cutoffs centred on 510 eV (HSE06 and HISS) and 540 eV (DD-r²SCAN and r²SCAN). Each charge's start came from a search of many sites, shapes and spins in r²SCAN and HSE06. HSE06 relaxed those starts. To find two states that a downhill path joins, one charge's structure is then given the other charge and relaxed. Each method relaxed both states at those spins, and followed each along the line through the minima, with closed shells kept unpolarised. Lower electronic states were searched for at both minima's structures, and not at the other points. The points take a looser SCF tolerance than the default, which moved a test's energy by under 0.2 meV. Where the carrier leaves its orbital on the defect, the difference of the two curves is extended as a straight line. Levels have Kumagai and Oba's correction (Phys. Rev. B 89, 195205), and count from that method's own band edges. The ions beyond the cell are added, as a second vibration that a point charge displaces, to the relaxation energies, Huang–Rhys factors, light, barriers and cross-sections. Cross-sections follow Alkauskas, Yan and Van de Walle (Phys. Rev. B 90, 075202), on each method's anharmonic curves. All take HSE06's electron–phonon coupling with the bands within 26 meV of the edge, uncorrected for the cell's charge, and a point charge's Sommerfeld factor at HSE06's harmonic mean mass. That analysis is by our own code. There is no spin–orbit coupling, dispersion term, vibrational entropy or narrowing of the gap by vibrations.", "lab_check": {"result": "This kind missed most of the marks that were set before it was compared with measurements. Only its levels passed. The figures are HSE06's, mostly for Si, Ge and GaN, and no gate oxide or silicon nitride was checked.", "levels": "Passed in HSE06 and DD-r²SCAN, and missed in the other two. 55 of 57 were found, and missed by 0.13 eV on average (10% of the gap), and by up to 0.67. DD-r²SCAN's missed by 0.13, HISS's by 0.18 and r²SCAN's by 0.28. Differences within a host missed by 0.14 eV, which is 90% of their mean size, though those over 0.2 eV had the right sign in 93% of pairs. The only three in oxides (Ga₂O₃ and ZnO) were all about 0.4 eV too shallow (34 to 71% of their depth). HSE06's gaps of GaN and AlN are 8% too narrow, and the other hybrids' 5 to 16% too wide. Oxides' gaps may be further off.", "relaxation_energies": "Missed. 20 were too large by 0.17 eV on average (53% of the measured mean), as an offset and not a factor, and the other hybrids' were larger still. In GaN about 0.07 eV of that comes from how the measured ones are defined. Changes within a host were good to 28%, and those over 0.1 eV had the right sign in 96% of pairs. Ten phonon energies were 37% too low, largely as they leave out the ions beyond the cell.", "light": "Missed. All 16 energies were too low, by 0.45 eV on average (17%; DD-r²SCAN's missed by 12% and HISS's by 11%) and by up to 1.3 in ZnO, though changes over 0.2 eV within a host all had the right sign. Ten widths in GaN were within 11% on average, but their order was unreliable.", "cross_sections": "Missed badly. 30 of 44 got a value. The 16 that release under three times their relaxation energy were off by a median factor of 10, and by up to 10⁵. The other 14 were off by a median factor of about 6,000, and by up to 10¹⁰ or more, nearly all too low, as were all 7 at attractive centres.", "barriers": "Missed. The cross-sections' own had a value for only 11, which missed by 0.02 eV on average, or as much as their size. Of the 16 classical barriers on the curves, 8 were under 0.1 eV, and the rest were 0.12 to 2.3 eV. So a high barrier or a small cross-section here doesn't show that the real capture is slow."}, "known_error": "A random sample, of 69 levels of 25 defects, was repeated in HSE06 in a cell about twice as large, at one k-point. In gaps over 2 eV the levels moved by 0.3% of the gap on average, the relaxation energies by 1.5% of their mean and the barriers by 5% of theirs. In narrower gaps those were 1.3%, 7% and 27%, the last mostly in a few cases. Cross-sections typically moved under twofold, but at worst by over 10⁵ (in Ge). By the later, fuller set of those repeats, about one in nine distances between the minima, and one in seven Huang–Rhys factors, moved by 10% or more. Searching 26 crossings in all coordinates changed their barriers by about 20% of their mean, and lowered 5 by over 0.1 eV. In a small cell, VASP's HSE06 repeated 172 sums of the two relaxation energies to 0.3% of their mean in the wider gaps, and to 0.5% in the narrower. In one more it ended in another electronic state, and was 55% higher. A barrier that rests on an extended curve is rough. Searching 47 defects again, with three times the random moves, found a state that was over 0.1 eV lower at 5 of their 154 stable charges (3%), all in oxides.", "definitions": "Q is the mass-weighted distance along the straight line from the higher charge's minimum (x = 0) to the lower's (x = 1). A charge's relaxation energy is its energy at the other's structure above its own minimum. Its phonon energy is from the cell's curvature along Q about that minimum, and its Huang–Rhys factor counts the phonons in its relaxation. A barrier on the curves is the least classical energy at which the two states meet, with the carrier at its band's edge. Tunnelling or a crossing off the line can make a real activation energy far lower, and a repulsive centre's field adds to it. Marcus's is (released − λ)²/4λ, for the mean relaxation energy λ, where the two are within twofold. A capture is inverted if it releases more than the final charge's relaxation energy. Light's energies are vertical ones, between the level and that band's edge. They're given where they lie in the gap and both charges keep the carrier on the defect, and don't show that it glows. A width is at half height, for a Gaussian. It takes one vibration along the line for all those in the cell, and so is narrower than they would give wherever soft and stiff ones both take part. A cross-section is for direct capture by many phonons alone, into one final structure, and is the coefficient over √(3kT/m), with the density-of-states mass. It leaves out capture through excited or hydrogen-like states, other vibrations, Auger capture and light, so a real one can be far larger. The carrier is taken to be in its band, though many oxides trap holes by themselves. A host's atom between the sites, with an empty site beside it, has sometimes just swung aside by about 1 Å, with its bonds whole. A small v is a vacancy.", "notes_with_values_in_HSE06_unless_they_name_another_method": ["This host has a very soft polar vibration, so its values depend more than most on the cell and the lattice.", "In this host HSE06 traps a hole with no defect, about 0.23 eV from its band's edge, and an electron about 0.21 eV from its own. So a defect binds one only by as much as its level is deeper than that."], "band_gap_eV": {"HSE06": 3.42, "DD-r²SCAN": 3.47, "HISS": 4.16, "r²SCAN": 2.22}, "level_above_valence_band_eV": {"HSE06": 3.13, "DD-r²SCAN": 3.16, "HISS": 3.38}, "distance_between_the_minima_u½Å": {"HSE06": 1.89, "DD-r²SCAN": 1.57, "HISS": 1.51}, "longest_move_of_an_atom_Å": {"HSE06": 0.1, "DD-r²SCAN": 0.09, "HISS": 0.12}, "part_of_each_relaxation_energy_from_ions_beyond_the_cell_eV": 0.26, "states": [{"charge": 1, "net_spin_μB": 1, "structure_in_HSE06": "One W lies on a 6-fold site of Ti, with 6 O at 1.86 to 1.98 Å.", "relaxation_energy_eV": {"HSE06": 0.94, "DD-r²SCAN": 0.86, "HISS": 1.12}, "phonon_energy_meV": {"HSE06": 41, "DD-r²SCAN": 47, "HISS": 59}, "Huang_Rhys_factor": {"HSE06": 19.0, "DD-r²SCAN": 16.0, "HISS": 17.0}}, {"charge": 0, "net_spin_μB": 2, "structure_in_HSE06": "One W lies on a 6-fold site of Ti, with 6 O at 1.87 to 1.99 Å.", "relaxation_is_a_rough_one_from_an_extended_curve_in": "HSE06, DD-r²SCAN and HISS", "relaxation_energy_eV": {"HSE06": 0.81, "DD-r²SCAN": 0.66, "HISS": 1.11}, "phonon_energy_meV": {"HSE06": 38, "DD-r²SCAN": 40, "HISS": 56}, "Huang_Rhys_factor": {"HSE06": 17.0, "DD-r²SCAN": 13.0, "HISS": 18.0}}], "electron_capture": {"reaction": "W_Ti(+1) + e⁻ → W_Ti(0)", "centre": "attractive", "energy_released_eV": {"HSE06": 0.29, "DD-r²SCAN": 0.31, "HISS": 0.78}, "barrier_rests_on_an_extended_curve_in": "HSE06, DD-r²SCAN and HISS", "barrier_on_the_curves_eV": {"HSE06": 0.09, "DD-r²SCAN": 0.05, "HISS": 0.03}, "Marcus's_barrier_eV": {"HSE06": 0.1, "DD-r²SCAN": 0.07, "HISS": 0.02}, "absorbed_light_that_frees_the_carrier_eV": {"HSE06": 1.23, "DD-r²SCAN": 1.17, "HISS": 1.9}, "doubts_on_the_cross_section": "An attractive centre often captures much faster through its hydrogen-like states.", "direct_multiphonon_cross_section_at_300_K_cm²": {"HSE06": 1.4e-16, "DD-r²SCAN": 5.1e-16, "HISS": 8.1e-16}, "its_range_among_the_hybrids_in_decades": 0.8, "in_HSE06": {"coupling_eV_per_u½Å": 0.021, "coupling_taken_at": "W_Ti(0)", "Sommerfeld_factor_at_300_K": 1.1, "coefficient_at_300_K_cm³_per_s": 1.8e-09, "cross_section_cm²": {"150 K": 1e-16, "450 K": 1.9e-16}, "its_activation_energy_near_300_K_eV": 0.02}}, "hole_capture": {"reaction": "W_Ti(0) + h⁺ → W_Ti(+1)", "centre": "neutral", "energy_released_eV": {"HSE06": 3.13, "DD-r²SCAN": 3.16, "HISS": 3.38}, "barrier_rests_on_an_extended_curve_in": "HSE06, DD-r²SCAN and HISS", "Marcus's_barrier_eV": {"HSE06": 1.46, "DD-r²SCAN": 1.91, "HISS": 1.15}, "emitted_light_eV": {"HSE06": 2.19, "DD-r²SCAN": 2.31, "HISS": 2.26}, "its_width_at_0_K_eV": {"HSE06": 0.53, "DD-r²SCAN": 0.54, "HISS": 0.62}, "doubts_on_the_cross_section": "In HSE06 the capture releases over three times its relaxation energy, where one vibration gives far too little, and other routes usually take over. The coupling along the line is very weak, as it is where symmetry forbids it, so other vibrations, or a band just past the edge, may carry the capture.", "direct_multiphonon_cross_section_at_300_K_cm²": {"HSE06": "under 1e-24", "DD-r²SCAN": "under 1e-24", "HISS": "under 1e-24"}, "in_HSE06": {"coupling_eV_per_u½Å": 0.0004, "coupling_taken_at": "W_Ti(0)", "Sommerfeld_factor_at_300_K": 1.0}}, "agreement_between_methods": {"the_level_lies": {"in the gap's upper half": "HSE06, DD-r²SCAN and HISS"}, "the_lower_barrier_on_the_curves_is": {"the electron's": "HSE06, DD-r²SCAN and HISS"}, "the_electron's_capture_is": {"not inverted": "HSE06, DD-r²SCAN and HISS"}, "the_hole's_capture_is": {"inverted": "HSE06, DD-r²SCAN and HISS"}, "range_of_λ_among_the_hybrids_as_percent_of_its_mean": 39}, "atoms_in_HSE06": {"orbital_that_takes_the_carrier": "By Löwdin's projections at x = 0.5 and one k-point, which can make like atoms differ, it has 60% on Ti2 (mostly d), 9% on Ti4 (mostly d) and 7% on Ti3 (mostly d), and 11% on the half of the atoms that is furthest from the defect.", "bonds_and_near_distances_that_change_most_Å_from_+1_to_0": ["Ti2–O8 1.896 → 2.031", "O8–Ti1 2.050 → 1.922", "Ti2–O10 1.912 → 2.024", "Ti4–O10 1.987 → 1.890", "Ti4–O11 1.906 → 1.996", "Ti1–O7 1.927 → 2.007"], "columns": "atom | place at x = 0, in Å from the defect's middle | move to x = 1, in Å | moments at x = 0 and 1, in μB | Bader charges likewise", "nearest_atoms": ["W1 | 0.00 0.00 0.00 | 0.00 0.00 0.00 | 0.70 0.70 | 2.94 2.94", "O1 | 1.31 1.31 0.00 | 0.01 0.00 0.01 | -0.01 -0.01 | -1.22 -1.23", "O2 | -1.40 -1.40 0.00 | 0.03 0.02 0.08 | 0.00 0.01 | -1.26 -1.25", "Ti1 | 0.01 0.01 -2.98 | -0.05 -0.05 -0.01 | 0.04 0.05 | 2.46 2.45", "O7 | 1.37 1.37 -2.95 | 0.01 0.00 -0.01 | 0.00 0.00 | -1.23 -1.23", "O8 | -1.44 -1.45 -2.96 | 0.04 0.04 -0.09 | 0.00 0.01 | -1.22 -1.23", "Ti2 | -2.30 -2.34 -1.52 | -0.03 0.01 0.03 | 0.00 0.74 | 2.46 2.16", "O9 | -3.22 -3.22 0.00 | -0.03 -0.04 0.08 | 0.00 0.01 | -1.23 -1.23", "O10 | -3.22 -3.23 -2.94 | -0.04 -0.03 -0.08 | 0.00 0.01 | -1.22 -1.23", "Ti4 | -2.28 -2.35 -4.45 | -0.04 0.00 0.07 | 0.00 0.06 | 2.46 2.44", "O11 | -1.44 -1.44 -5.91 | 0.00 0.00 -0.02 | 0.00 0.00 | -1.22 -1.23"]}, "curves_in_HSE06": {"columns": "x | Q in u½Å | the cell's energy in eV above its own minimum, of W_Ti(+1) | of W_Ti(0). Brackets mark a point that the curve leaves out, as one charge's electrons are changing their state there or before it, and a dash one that wasn't obtained.", "points": ["-1.72 | -3.25 | 2.626 | (2.764)", "-1.30 | -2.46 | 1.422 | (1.598)", "-0.88 | -1.66 | 0.619 | (0.836)", "-0.44 | -0.84 | 0.151 | (0.408)", "0.00 | 0.00 | 0.000 | (0.277)", "0.25 | 0.47 | 0.045 | (0.255)", "0.50 | 0.95 | 0.176 | 0.137", "0.75 | 1.42 | 0.389 | 0.037", "1.00 | 1.89 | 0.680 | 0.000", "1.49 | 2.83 | (1.138) | 0.155", "1.96 | 3.72 | – | 0.609", "2.45 | 4.64 | – | 1.409", "2.95 | 5.59 | – | 2.612"]}, "host_crystal": {"primitive_cell_Å": ["0.0000 0.0000 2.9532", "4.5962 0.0000 0.0000", "0.0000 4.5962 0.0000"], "supercell_matrix": [[3, 0, 2], [-3, 2, 0], [-3, 0, 2]], "nearest_image_Å": 12.8, "means_over_directions_in_r²SCAN": {"optical_permittivity": 7.0, "static_permittivity": 562.0, "mean_longitudinal_optical_phonon_meV": 95}, "masses_of_one_band_and_valley_in_HSE06": {"electron": {"density_of_states": 0.89, "harmonic_mean": 0.84}, "hole": {"density_of_states": 2.6, "harmonic_mean": 2.6}}}, "notes_on_the_results": {"notes_with_values_in_HSE06_unless_they_name_another_method": ["In r²SCAN a carrier spread over the cell on relaxing, so there are no values."]}, "run_times": ["HSE06 relaxation and search for lower electronic states in our DFT code, 3 runs (144 atoms): 48 to 84 s each on one H100.", "HSE06 in our DFT code: both charges' relaxations, the points of both curves, and the searches for lower electronic states (144 atoms): 251 s on one H100.", "HSE06 relaxation of the perfect supercell, and band edges in the primitive cell, in our DFT code (144 atoms): 18 s on one H200.", "HSE06 electron–phonon couplings with the band edges in our DFT code (144 atoms): 113 s on one H100.", "DD-r²SCAN in our DFT code: both charges' relaxations, the points of both curves, and the searches for lower electronic states (144 atoms): 318 s on one H100.", "DD-r²SCAN relaxation of the perfect supercell, and band edges in the primitive cell, in our DFT code (144 atoms): 30 s on one H200.", "HISS in our DFT code: both charges' relaxations, the points of both curves, and the searches for lower electronic states (144 atoms): 361 s on one H100.", "HISS relaxation of the perfect supercell, and band edges in the primitive cell, in our DFT code (144 atoms): 29 s on one H100.", "r²SCAN in our DFT code: both charges' relaxations, the points of both curves, and the searches for lower electronic states (144 atoms): 1,278 s on 32 vCPUs (Intel Xeon 6975P-C).", "r²SCAN relaxation of the perfect supercell, and band edges in the primitive cell, in our DFT code (144 atoms): 14 s on 32 vCPUs (AMD EPYC)."]}